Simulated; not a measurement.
{"formula": "Cs2RbTiCl6", "space_group": "C2/m", "property": "electric field gradients and quadrupole couplings", "method": {"name": "r²SCAN+U+rVV10 (U = 1.4 eV on Ti)", "program": "dft", "known_error": "In our tests on 74 crystals, none a known magnet or with a U, 83 quadrupole couplings lay typically 10% from the measured ones, but small ones can be far off, and in four salts with nearly degenerate d orbitals Fe's Mössbauer splittings were mostly 1.6 to 3 times too large."}, "notes": ["The gradients are for atoms at rest. Vzz is the tensor's principal value of largest size. A coupling is the size of eQVzz/h, for the isotope's tabulated quadrupole moment Q (Stone, IAEA, INDC(NDS)-0833, 2021). A site's number counts its element's sites in the structure's order.", "The gradients are those of the magnetic state, whose order, uneven filling of the orbitals or slight distortion can give a site a gradient or an asymmetry that the structure's symmetry forbids. Where it makes a site's atoms differ, the largest is given. An NQR line leaves out the hyperfine field of that order, which would split it.", "The remaining notes are on the crystal's structure and ground state.", "The crystal's structure is within 0.1 Å of space group I4/m.", "In our tests on five chlorides and bromides, the gap in r²SCAN with a U was up to 1.5 eV too narrow.", "r²SCAN+U+rVV10 can choose the wrong magnetic order, or give one to a crystal that really has none.", "A U can give moments to a compound with one d electron that really has none, as it does the metal SrVO₃, and VO₂, whose ions really pair.", "With a U, an order of the d orbitals can distort a crystal far more than it really does."], "caution": "The crystal's structure or ground state is in some doubt; see the notes after the results.", "structure": {"cell": {"a": 10.766, "b": 11.156, "c": 7.595, "beta": 134.75}, "sites": [["Cs", "4g", 0, 0.2506, 0], ["Rb", "2c", 0, 0, 0.5], ["Ti", "2d", 0, 0.5, 0.5], ["Cl", "4h", 0, 0.2789, 0.5], ["Cl", "4i", 0.2295, 0, 0.3956], ["Cl", "4i", 0.3311, 0, 0.0611]], "relaxed_in": "r²SCAN+U+rVV10 (U = 1.4 eV on Ti)", "starting_structure": "a calculated one from the Alexandria database"}, "values": {"sites": {"Cs": {"Vzz_1e21_V_per_m2": -3.34, "asymmetry": 0.22, "isotope": "133Cs", "quadrupole_coupling_size_MHz": 0.277, "highest_NQR_line_MHz": 0.059}, "Rb": {"Vzz_1e21_V_per_m2": 0.5, "asymmetry": 0.38, "isotope": "87Rb", "quadrupole_coupling_size_MHz": 1.61, "highest_NQR_line_MHz": 0.826}, "Ti": {"Vzz_1e21_V_per_m2": 8.71, "asymmetry": 0.17, "isotope": "49Ti", "quadrupole_coupling_size_MHz": 52.0, "highest_NQR_line_MHz": 11.1}, "Cl1": {"Vzz_1e21_V_per_m2": 6.51, "asymmetry": 0.31, "Vzz_axis": "along b (towards a neighbouring Ti)", "isotope": "35Cl", "quadrupole_coupling_size_MHz": 12.9, "highest_NQR_line_MHz": 6.53}, "Cl2": {"Vzz_1e21_V_per_m2": 6.85, "asymmetry": 0.04, "Vzz_axis": "towards a neighbouring Ti", "isotope": "35Cl", "quadrupole_coupling_size_MHz": 13.5, "highest_NQR_line_MHz": 6.77}, "Cl3": {"Vzz_1e21_V_per_m2": 6.86, "asymmetry": 0.06, "Vzz_axis": "towards a neighbouring Ti", "isotope": "35Cl", "quadrupole_coupling_size_MHz": 13.6, "highest_NQR_line_MHz": 6.78}}}, "ground_state": {"method": "r²SCAN+U+rVV10", "program": "dft", "energy_above_hull_meV_per_atom": 8, "magnetic_order": "ferromagnetic", "kind_of_order_is_decided_in_this_method": false}, "notes_on_the_results": {"notes": ["By Löwdin's projections, Cl1's p orbital along the axis of Vzz holds 1.79 electrons, and the two across it 1.89 each on average; Cl2's p orbital along the axis of Vzz holds 1.78 electrons, and the two across it 1.88 each on average; Cl3's p orbital along the axis of Vzz holds 1.78 electrons, and the two across it 1.88 each on average. These counts move charge from anions to cations, so they compare only between sites with like neighbours, and to about 0.03 electron. In our tests an imbalance of under 0.2 electron followed the gradient poorly.", "The remaining notes are on the crystal's structure and ground state.", "The crystal's relaxation moved far from the starting structure.", "The crystal's relaxation began in space group Fm-3m with 10 atoms in the primitive cell, and didn't keep that symmetry.", "The magnetic order is undecided, since the lowest states are too close to rank with confidence. The spins lie 7.6 Å or more apart and hardly couple, so they would be paramagnetic at all but the lowest temperatures.", "The gap depends on the order: in r²SCAN+U+rVV10 and on the same k-points, another state, with opposed spins and no net moment, has a gap that is 0.13 eV wider.", "The electrons with a U may settle in several states, and this is the lowest that a search found in this cell."]}, "run_times": {"this_property": ["r²SCAN+U+rVV10 single point with electric field gradients (10 atoms, 144 k-points, spin-polarised): 43 s on 16 vCPUs (Intel Xeon).", "r²SCAN+U+rVV10 single point (10 atoms, 144 k-points, spin-polarised): 66 s on 16 vCPUs (Intel Xeon).", "Together these used 29 vCPU-minutes."]}}